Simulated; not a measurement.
{"formula": "Ti2Ni2IrPtAl2", "space_group": "P-4m2", "property": "relaxed structure and formation energy", "method": {"name": "r²SCAN", "program": "dft", "known_error": "On magnetic metals in our tests, it missed measured formation enthalpies by 0.08 eV per atom and volumes by 2% on average. Its competing phases and elements may have used any of our builds. Put on one zero, their energies agreed within 0.13 meV per atom in nine of ten, but about one magnetic run in fifty ended in another state."}, "notes": ["A learned potential took the relaxation's first steps, and DFT finished it. No distortion of lower symmetry was looked for, except any that an order of spins or orbitals brings, so the crystal may be unstable against one.", "The values with spin–orbit coupling rest on a further run, with no atom moved and the spins started along c. All the others leave it out.", "The hull is built from a list of measured and predicted phases of these elements, in the same method. Most of those were relaxed by a learned potential and then loosely by DFT, which in a few left the potential's cell as it was.", "In our tests the cohesive energies of 22 transition metals missed by 0.4 eV per atom on average, and a compound carries its elements' errors in proportion.", "The states at the Fermi level are averaged over about 0.1 eV.", "A label such as Ni1 counts that element's sites, in the structure's order.", "The formation energy is relative to ω-Ti (lower in r²SCAN than its usual form), ferromagnetic fcc Ni, fcc Ir, fcc Pt and fcc Al.", "Our list of phases has no other structure of this formula, so none was compared.", "r²SCAN can give a metal moments that are too large, or that the real one lacks, and can choose the wrong order."], "caution": "Some of these results are doubtful; see the notes after them.", "structure": {"cell": {"a": 4.206, "c": 6.209}, "sites": [["Ti", "2g", 0, 0.5, 0.2451], ["Ni", "1a", 0, 0, 0], ["Ni", "1c", 0.5, 0.5, 0.5], ["Ir", "1b", 0.5, 0.5, 0], ["Pt", "1d", 0, 0, 0.5], ["Al", "2g", 0, 0.5, 0.7511]], "relaxed_in": "r²SCAN", "before_relaxation": {"source": "a calculated one from the Open Quantum Materials Database", "space_group": "P-4m2", "cell": {"a": 4.287, "c": 6.056}, "sites": [["Ti", "2g", 0, 0.5, 0.2454], ["Ni", "1a", 0, 0, 0], ["Ni", "1c", 0.5, 0.5, 0.5], ["Ir", "1b", 0.5, 0.5, 0], ["Pt", "1d", 0, 0, 0.5], ["Al", "2g", 0, 0.5, 0.7512]]}}, "values": {"formation_energy_eV_per_atom": -0.853, "energy_above_hull_meV_per_atom": 0, "cohesive_energy_eV_per_atom": 5.69, "band_gap_eV": 0.0, "states_at_fermi_level_per_eV_per_atom": 0.69, "unenhanced_sommerfeld_coefficient_mJ_per_K2_per_mol_of_atoms": 1.62, "density_g_per_cm3": 9.89, "volume_Å3_per_atom": 13.73, "magnetic_order": "antiferromagnetic", "kind_of_order_is_decided_in_this_method": true, "net_moment_μB_per_formula_unit": 0.0, "formation_energy_with_spin_orbit_eV_per_atom": -0.848, "band_gap_with_spin_orbit_eV": 0.0, "states_at_fermi_level_with_spin_orbit_per_eV_per_atom": 0.68, "dimensions_of_bonding": 3, "is_polar": false, "nearest_neighbours_Å": {"Ti–Ir": 2.6, "Ti–Ni": 2.6, "Ni–Al": 2.61, "Pt–Al": 2.62}, "neighbours": {"Ti": "4 Ni (2 at 2.60 and 2 at 2.63 Å), 2 Ir at 2.60 Å, 2 Pt at 2.63 Å and 6 Al (4 at 2.97, 1 at 3.07 and 1 at 3.14 Å)", "Ni1": "4 Ti at 2.60 Å, 4 Al at 2.61 Å and 4 Ir at 2.97 Å", "Ni2": "4 Al at 2.62 Å, 4 Ti at 2.63 Å and 4 Pt at 2.97 Å", "Ir": "4 Ti at 2.60 Å, 4 Al at 2.61 Å and 4 Ni at 2.97 Å", "Pt": "4 Al at 2.62 Å, 4 Ti at 2.63 Å and 4 Ni at 2.97 Å", "Al": "4 Ni (2 at 2.61 and 2 at 2.62 Å), 2 Ir at 2.61 Å, 2 Pt at 2.62 Å and 6 Ti (4 at 2.97, 1 at 3.07 and 1 at 3.14 Å)"}, "lowest_mixture_of_other_formulas": [{"formula": "Ni2TiAl", "space_group": "Fm-3m", "share_of_atoms": 0.5, "formation_energy_eV_per_atom": -0.636, "structure_is_from": "the Materials Project"}, {"formula": "Ir2TiAl", "space_group": "I4/mmm", "share_of_atoms": 0.25, "formation_energy_eV_per_atom": -1.078, "structure_is_from": "OQMD"}, {"formula": "PtAl", "space_group": "P2_13", "share_of_atoms": 0.125, "formation_energy_eV_per_atom": -1.11, "structure_is_from": "the Materials Project"}, {"formula": "TiPt", "space_group": "P2_1/m", "share_of_atoms": 0.125, "formation_energy_eV_per_atom": -1.005, "structure_is_by_analogy": true}], "energy_above_that_mixture_meV_per_atom": -1}, "notes_on_the_results": {"notes": ["In its magnetic order, a distortion shifts atoms by up to 0.02 Å, which is averaged out in the structure that is given."]}, "run_times": {"relaxation_and_ground_state": ["The learned potential PET-OMat, first guess at the structure, which DFT may not use (8 atoms): 7 s on 4 vCPUs (Intel Xeon).", "r²SCAN single point, 17 runs (8 atoms): from 12 s (294 k-points, light settings) to 62 s (864 k-points, spin-polarised) on 4 vCPUs (Intel Xeon), summing to 8.7 min.", "r²SCAN single point, 11 runs (16 atoms, spin-polarised): from 7 s (150 k-points, light settings) to 39 s (432 k-points) on 16 vCPUs, summing to 3.3 min.", "r²SCAN relaxation, 7 runs (spin-polarised): from 11 s (8 atoms, 384 k-points, 6 steps) to 81 s (16 atoms, 432 k-points, 6 steps) on 16 vCPUs, summing to 4.4 min.", "r²SCAN single point with band energies (16 atoms, 432 k-points, bands at 299 k-points, spin-polarised): 2.6 min on 16 vCPUs (Intel Xeon).", "r²SCAN single point with density of states (16 atoms, 105 k-points, 840-point k-mesh for the density of states, spin-polarised): 26 s on 16 vCPUs (AMD EPYC).", "r²SCAN+SOC single point with density of states (16 atoms, 105 k-points, 840-point k-mesh for the density of states): 62 s on 16 vCPUs (AMD EPYC).", "Together these used 3.7 vCPU-hours."]}}